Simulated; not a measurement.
{"subject": "A step of wet etching: the Si–Si bond of SiH₂(OH)–SiH₂BH₃⁻, attacked in water by HF, with 3 further water molecules", "context": "The cluster is a free molecule that stands for one site of boron-doped silicon, with no lattice to hold it. The etchant is met in dilute HF. Clusters and etchants are crossed systematically, so this needn't be a workable etch, and one step's rate isn't a film's etch rate.", "cluster_smiles": "[BH3-][SiH2:2][SiH2:1]O", "etchant_smiles": "[FH:3]", "numbered_atoms": "1 is the centre, 2 leaves it, and 3 or an atom like it attacks. Protons on N, O, S and halogens are free to move, so the names are of the starting forms.", "total_charge": -1, "method": {"search": "A learned potential (OrbMol-v2), with a correction for the solvent that we fitted to DFT, searched at random for the complexes, intermediates and saddles, with protons passing directly or by way of the other molecules. It kept only paths on which the named etchant breaks the named bond, though a water may bind the centre too, and which leave the cluster's other bonds whole. So an attack by another of the molecules, on another bond or on a capping group may be faster. Most of that search ran on a quicker network that we taught to copy the potential, which then refined the lowest. All structures are closed shells, so no path by way of radicals, or of the solid's own electrons and holes, was searched.", "structures_and_vibrations": "B3LYP-D4 in PySCF, in a C-PCM continuum of water with SMD's radii (but at least 2 Å for metals), then converged the lowest candidates, followed each saddle downhill to both its ends by relaxations in short steps, and gave the vibrations, by differences of its forces. Its basis is def2-SVP on H to F, and def2-TZVP on heavier atoms without the main groups' f functions, with diffuse functions on N, chalcogens and halogens. Every structure, vibration and energy here is from DFT or beyond. ", "energies": "Final energies are single points by PySCF, in the def2-TZVPD basis with density fitting, in SMD's continuum of water at 25 °C, with SMD18's radii for Br and I and at least 2 Å for each metal. Elements past Kr have def2's scalar-relativistic core potentials, and there is no other relativity, no spin–orbit coupling and no counterpoise correction. The second continuum is C-PCM, with 1.2 times the van der Waals radii (1.32 Å for H, and at least 2.4 Å for metals) and no surface tensions. The values in a vacuum are on the same structures. There most ions with two or more negative charges don't bind their last electrons, which only the basis holds in. CCSD(T) is a composite estimate of its basis limit in a vacuum, with ωB97M-V's solvation energy added: Hartree–Fock in quadruple zeta, MP2's correlation extrapolated from triple and quadruple zeta (both by PySCF), and Psi4's DLPNO-CCSD(T) less its local MP2 in triple zeta, with its normal cut-offs, but for a tight one on pairs and looser ones on triples. The bases are jun-cc-pV(n+d)Z for H, B to F and Al to Cl, cc-pwCVnZ for the d block, and aug-cc-pwCVnZ less its highest diffuse shell for the heavier p block, with core potentials from Cu on. The d block's outer cores and the heavier p block's d shells are correlated, and other cores are frozen. On 14 small reactions of ours, the local approximation was 0.014 eV (0.6% of their mean size) from canonical CCSD(T) on average, and at most 0.04 eV (3%), and bound every complex a little too weakly.", "charges_and_bond_orders": "Charges, Wiberg's bond orders (both in intrinsic atomic orbitals) and frontier levels are ωB97M-V's in SMD. Atoms are numbered by their lines in that point's own structure, and angles are in degrees.", "free_energies": "A free energy adds to each method's energy the zero-point and thermal terms of a rigid rotor and harmonic oscillator, with Grimme's free-rotor entropy for soft modes, at 1 mol/L. Each state is the lowest arrangement that was found for it, with no symmetry number or entropy of conformers, so values are for one bond. Changes of conformer and of hydrogen bonds, the moves of protons away from an intermediate's centre or within the reactants' and products' complexes, and a metal's uptake of water are all taken to be fast.", "barriers_and_rates": "The barrier is the largest rise in free energy along the path, from the separate reactants, their complex, or any intermediate that is reached before that rise's top. B3LYP-D4, with estimated thermal terms, judges which minima off the path are so reached. But where such a minimum seemed deep enough to raise the barrier, and its way in lay within about 30 kJ/mol of that top, ωB97M-V at 25 °C settles it for all methods. Every method's barrier is along the path that is lowest by ωB97M-V, which needn't be its own lowest. Rates are Eyring's, with no tunnelling or recrossing. The continuum is that of pure water at 25 °C at every temperature, which is a rough stand-in for a hot or concentrated bath, and its own entropy is counted in the energy. Bringing molecules together costs a gas's entropy here, so a barrier from the separate reactants probably grows too fast with temperature, by roughly 15 kJ/mol in 100 K, and these rates give no reliable activation energy."}, "known_errors": "These calculations missed their check against measurements, in every method. On 31 measured rates of molecules in water, ωB97M-V's barriers are 13 kJ/mol (17%) off on average, which is over a hundredfold in rate. It orders 49 of 53 clearly different pairs of molecules' rates rightly, but its differences are about as far off as the measured ones are large. Against 19 etch rates of Si, Ge and their compounds, each taken as one site's barrier, it's 27 kJ/mol (30%) off, and orders only 16 of 21 clear pairs rightly, so it doesn't predict selectivities. Its 22 activation energies are 30 kJ/mol (51%) too low on average. No molecule tested an oxidation, fluoride's attack on Si, or any bond of Si or Ge but Si–O, and nothing tested HfO₂, ZrO₂, a low-k film or any III–V compound but AlN. For Si–Si and Si–H bonds, ωB97M-V's barriers are 4 kJ/mol (5%) off on average against five etch rates of silicon, in baths with no oxidant. In our own tests, three new searches in place of the one, with an earlier and less thorough way of following them up, moved 102 barriers by 4 kJ/mol (6%) on average, 13 of them by over 10, and by at most 26. Converging and vibrating the structures again in a triple-zeta basis on every atom moved 21 smaller cases' barriers by 1.2 kJ/mol (1.4%) on average, and by at most 4. The forces leave out the grid's response. Adding it, on a finer grid, moved 34 structures' free energies by 0.3 kJ/mol on average (0.4% of a typical barrier), and by at most 3.", "separate_reactants": {"about": "The zero of every level is the cluster alone at 1 mol/L, and the etchant together with its waters at 1 mol/L, each in the continuum.", "cluster": {"centre": "Si3", "centre's_charge": 0.82, "centre's_neighbours": [{"atoms": "Si3–Si2", "group": "SiH₂(B), which leaves", "length_ang": 2.347, "bond_order": 0.97, "charge": 0.3}, {"atoms": "Si3–O4", "group": "OH", "length_ang": 1.688, "bond_order": 0.72, "charge": -0.92, "hydrogen_bonds_accepted": 0, "angle_from_the_leaving_atom": 109}, {"atoms": "Si3–H10", "group": "H", "length_ang": 1.498, "bond_order": 0.9, "charge": -0.2, "angle_from_the_leaving_atom": 112}, {"atoms": "Si3–H11", "group": "H", "length_ang": 1.491, "bond_order": 0.92, "charge": -0.17, "angle_from_the_leaving_atom": 118}], "highest_filled_eV": -8.47, "lowest_empty_eV": 0.913, "imaginary_modes_counted_as_real_per_cm": ["18i"]}, "etchant_with_its_waters": {"molecules": "HF + 3 H₂O", "highest_filled_eV": -11.694}}, "mechanism": "associative: the centre takes a new group, and the bond breaks afterwards", "lowest_path_found": [{"point": "the reactants' complex", "molecules": "BSi₂H₈O⁻ + HF + 3 H₂O", "free_energy_at_25_C_kJ_per_mol": {"ωB97M-V": 21.8, "PBE0-D3(BJ)": 15.6, "r²SCAN-D4": 14.9, "LC-ωPBE-D3(BJ)": 21.5, "CCSD(T)": 24.1, "ωB97M-V in C-PCM": 17.2}, "energy_without_thermal_terms_by_ωB97M-V_kJ_per_mol": -35.2, "centre": "Si3", "centre's_charge": 0.81, "centre's_neighbours": [{"atoms": "Si3–Si2", "group": "SiH₂(B), which leaves", "length_ang": 2.352, "bond_order": 0.97, "charge": 0.3}, {"atoms": "Si3–O4", "group": "OH", "length_ang": 1.681, "bond_order": 0.72, "charge": -0.9, "hydrogen_bonds_accepted": 1, "angle_from_the_leaving_atom": 114}, {"atoms": "Si3–H14", "group": "H", "length_ang": 1.493, "bond_order": 0.92, "charge": -0.18, "angle_from_the_leaving_atom": 111}, {"atoms": "Si3–H15", "group": "H", "length_ang": 1.497, "bond_order": 0.9, "charge": -0.18, "angle_from_the_leaving_atom": 114}]}, {"point": "saddle 1", "what": "Between the two ends of its descents, Si3–F5 forms, H18 moves from F5 to O6 and H21 moves from O6 to O7.", "unstable_mode_per_cm": "545i", "that_mode_mostly_changes": ["O6–H21", "O7–H21"], "free_energy_at_25_C_kJ_per_mol": {"ωB97M-V": 70.4, "PBE0-D3(BJ)": 68.3, "r²SCAN-D4": 60.6, "LC-ωPBE-D3(BJ)": 69.2, "CCSD(T)": 84.8, "ωB97M-V in C-PCM": 72.3}, "energy_without_thermal_terms_by_ωB97M-V_kJ_per_mol": 11.6, "note": "By ωB97M-V, with the thermal terms, it lies under a neighbouring minimum, and so is no barrier from that side.", "centre": "Si3", "centre's_charge": 0.82, "centre's_neighbours": [{"atoms": "Si3–Si2", "group": "SiH₂(B), which leaves", "length_ang": 2.354, "bond_order": 0.96, "charge": 0.3}, {"atoms": "Si3–O4", "group": "OH", "length_ang": 1.771, "bond_order": 0.57, "charge": -0.92, "hydrogen_bonds_accepted": 1, "angle_from_the_leaving_atom": 102}, {"atoms": "Si3–F5", "group": "F", "length_ang": 2.183, "bond_order": 0.21, "charge": -0.69, "hydrogen_bonds_accepted": 1, "angle_from_the_leaving_atom": 83}, {"atoms": "Si3–H14", "group": "H", "length_ang": 1.491, "bond_order": 0.91, "charge": -0.19, "angle_from_the_leaving_atom": 117}, {"atoms": "Si3–H15", "group": "H", "length_ang": 1.481, "bond_order": 0.91, "charge": -0.19, "angle_from_the_leaving_atom": 126}], "other_changing_bonds": [{"atoms": "F5–H18", "length_ang": 1.416, "bond_order": 0.21}, {"atoms": "O6–H18", "length_ang": 1.043, "bond_order": 0.63}, {"atoms": "O6–H21", "length_ang": 1.254, "bond_order": 0.38}, {"atoms": "O7–H21", "length_ang": 1.172, "bond_order": 0.46}]}, {"point": "intermediate 1", "what": "an adduct", "molecules": "BSi₂H₈OF²⁻ + H₃O⁺ + 2 H₂O", "free_energy_at_25_C_kJ_per_mol": {"ωB97M-V": 72.9, "PBE0-D3(BJ)": 72.3, "r²SCAN-D4": 65.6, "LC-ωPBE-D3(BJ)": 73.3, "CCSD(T)": 85.1, "ωB97M-V in C-PCM": 76.2}, "energy_without_thermal_terms_by_ωB97M-V_kJ_per_mol": 3.5, "centre": "Si3", "centre's_charge": 0.85, "centre's_neighbours": [{"atoms": "Si3–Si2", "group": "SiH₂(B), which leaves", "length_ang": 2.361, "bond_order": 0.95, "charge": 0.28}, {"atoms": "Si3–O4", "group": "OH", "length_ang": 1.826, "bond_order": 0.51, "charge": -0.92, "hydrogen_bonds_accepted": 1, "angle_from_the_leaving_atom": 97}, {"atoms": "Si3–F5", "group": "F", "length_ang": 1.94, "bond_order": 0.32, "charge": -0.68, "hydrogen_bonds_accepted": 1, "angle_from_the_leaving_atom": 88}, {"atoms": "Si3–H14", "group": "H", "length_ang": 1.494, "bond_order": 0.9, "charge": -0.2, "angle_from_the_leaving_atom": 118}, {"atoms": "Si3–H15", "group": "H", "length_ang": 1.488, "bond_order": 0.89, "charge": -0.21, "angle_from_the_leaving_atom": 127}]}, {"point": "saddle 2", "what": "Between the two ends of its descents, Si3–Si2 breaks and H20 moves from O7 to Si2.", "unstable_mode_per_cm": "419i", "that_mode_mostly_changes": ["Si2–H20", "O7–H20"], "free_energy_at_25_C_kJ_per_mol": {"ωB97M-V": 136.8, "PBE0-D3(BJ)": 130.5, "r²SCAN-D4": 120.5, "LC-ωPBE-D3(BJ)": 146.2, "CCSD(T)": 144.2, "ωB97M-V in C-PCM": 140.2}, "energy_without_thermal_terms_by_ωB97M-V_kJ_per_mol": 82.6, "centre": "Si3", "centre's_charge": 1.26, "centre's_neighbours": [{"atoms": "Si3–Si2", "group": "SiH₂(B), which leaves", "length_ang": 2.937, "bond_order": 0.38, "charge": -0.03}, {"atoms": "Si3–O4", "group": "OH", "length_ang": 1.684, "bond_order": 0.69, "charge": -0.89, "hydrogen_bonds_accepted": 1, "angle_from_the_leaving_atom": 91}, {"atoms": "Si3–F5", "group": "F", "length_ang": 1.685, "bond_order": 0.5, "charge": -0.65, "hydrogen_bonds_accepted": 0, "angle_from_the_leaving_atom": 170}, {"atoms": "Si3–H14", "group": "H", "length_ang": 1.475, "bond_order": 0.85, "charge": -0.2, "angle_from_the_leaving_atom": 72}, {"atoms": "Si3–H15", "group": "H", "length_ang": 1.477, "bond_order": 0.86, "charge": -0.21, "angle_from_the_leaving_atom": 90}], "other_changing_bonds": [{"atoms": "Si2–H20", "length_ang": 2.047, "bond_order": 0.3}, {"atoms": "O7–H20", "length_ang": 1.119, "bond_order": 0.53}]}, {"point": "the products' complex", "molecules": "SiH₃OF + BSiH₆⁻ + 3 H₂O", "free_energy_at_25_C_kJ_per_mol": {"ωB97M-V": -99.1, "PBE0-D3(BJ)": -77.9, "r²SCAN-D4": -90.3, "LC-ωPBE-D3(BJ)": -82.7, "CCSD(T)": -95.0, "ωB97M-V in C-PCM": -100.8}, "energy_without_thermal_terms_by_ωB97M-V_kJ_per_mol": -151.7, "centre": "Si3", "centre's_charge": 1.45, "centre's_neighbours": [{"atoms": "Si3–Si2", "group": "SiH₃(B), which leaves", "length_ang": 4.193, "bond_order": 0, "charge": 0.49}, {"atoms": "Si3–O4", "group": "OH", "length_ang": 1.628, "bond_order": 0.81, "charge": -0.91, "hydrogen_bonds_accepted": 1}, {"atoms": "Si3–F5", "group": "F", "length_ang": 1.633, "bond_order": 0.6, "charge": -0.6, "hydrogen_bonds_accepted": 0}, {"atoms": "Si3–H14", "group": "H", "length_ang": 1.471, "bond_order": 0.89, "charge": -0.19}, {"atoms": "Si3–H15", "group": "H", "length_ang": 1.473, "bond_order": 0.87, "charge": -0.21}], "imaginary_modes_counted_as_real_per_cm": ["30i"]}], "barrier": {"at_25_C_kJ_per_mol": {"ωB97M-V": 136.8, "PBE0-D3(BJ)": 130.5, "r²SCAN-D4": 120.5, "LC-ωPBE-D3(BJ)": 146.2, "CCSD(T)": 144.2, "ωB97M-V in C-PCM": 140.2}, "range_over_the_methods_kJ_per_mol": 25.7, "that_range_as_percent_of_ωB97M-V's_barrier": 19, "by_ωB97M-V_it_runs": "from the separate reactants to saddle 2", "its_parts_by_ωB97M-V_kJ_per_mol": {"energy_in_a_vacuum": 80.7, "the_continuum": 1.9, "zero_point_energy": 3.0, "thermal_enthalpy": -2.6, "minus_T_times_entropy": 53.8}, "the_same_rise_by_the_structures'_B3LYP-D4_kJ_per_mol": 152.1}, "rates": [{"celsius": 25, "barrier_by_ωB97M-V_kJ_per_mol": 136.8, "log10_of_the_rate_per_second_with_1_mol_per_L_of_etchant": {"ωB97M-V": -11.2, "PBE0-D3(BJ)": -10.1, "r²SCAN-D4": -8.3, "LC-ωPBE-D3(BJ)": -12.8, "CCSD(T)": -12.5, "ωB97M-V in C-PCM": -11.8}, "log10_of_the_dilute_rate_constant_from_the_separate_reactants_by_ωB97M-V_L_per_mol_s": -11.2}, {"celsius": 80, "barrier_by_ωB97M-V_kJ_per_mol": 146.9, "log10_of_the_rate_per_second_with_1_mol_per_L_of_etchant": {"ωB97M-V": -8.9, "PBE0-D3(BJ)": -7.9, "r²SCAN-D4": -6.5, "LC-ωPBE-D3(BJ)": -10.3, "CCSD(T)": -10.0, "ωB97M-V in C-PCM": -9.4}}], "net_reaction": {"about": "That bond's reaction with the neutral reagent, between separate molecules in the continuum with no explicit water, each at 1 mol/L but for water, which is pure. Against eight measured equilibria, ωB97M-V's net reactions are 28 kJ/mol (109%) too favourable for the four in which HF replaces a borate's OH, and 6 (47%) off on average for the rest. Against the NBS tables (Wagman et al., J. Phys. Chem. Ref. Data 11, Suppl. 2, 1982), ωB97M-V in SMD hydrates a lone HF 14 kJ/mol (43%) too weakly, and a water 4 kJ/mol (16%) too strongly, which by itself makes the side with HF too high.", "smiles": "F + [BH3-][SiH2][SiH2]O >> O[SiH2]F + [BH3-][SiH3]", "free_energy_at_25_C_kJ_per_mol": {"ωB97M-V": -147.7, "PBE0-D3(BJ)": -125.6, "r²SCAN-D4": -142.2, "LC-ωPBE-D3(BJ)": -133.6, "CCSD(T)": -143.4, "ωB97M-V in C-PCM": -149.6}, "energy_without_thermal_terms_by_ωB97M-V_kJ_per_mol": -141.1}, "starts_in_the_search": 8377, "series": ["SiH₂(OH) bound to a substituted Si, in which what changes is the group that leaves", "SiH₂(OH)–SiH₂BH₃⁻ with each etchant"], "structures_ang": {"the separate cluster": ["B 1.819 0.455 -0.061", "Si -0.033 0.964 0.572", "Si -1.610 -0.534 -0.311", "O -1.011 -2.109 -0.207", "H 2.673 1.171 0.474", "H 1.856 0.582 -1.291", "H 2.007 -0.731 0.244", "H -0.547 2.323 0.180", "H -0.265 0.930 2.059", "H -1.901 -0.240 -1.750", "H -2.943 -0.623 0.352", "H -0.045 -2.188 -0.261"], "the reactants' complex": ["B -0.648 -1.475 1.696", "Si 1.253 -0.839 1.951", "Si 2.337 -0.033 0.025", "O 1.373 0.967 -0.923", "F -2.805 1.521 -0.553", "O -2.122 -0.697 -1.086", "O -0.139 -0.259 -2.819", "O -0.428 2.490 0.369", "H -1.362 -0.482 1.540", "H -0.698 -2.202 0.696", "H -1.020 -2.106 2.689", "H 2.241 -1.880 2.411", "H 1.435 0.253 2.970", "H 2.707 -1.148 -0.896", "H 3.616 0.690 0.310", "H 0.723 1.554 -0.450", "H -1.389 -0.613 -1.762", "H -1.693 -1.060 -0.277", "H -2.516 0.533 -0.791", "H 0.334 -1.052 -3.114", "H 0.477 0.192 -2.185", "H -0.357 3.431 0.148", "H -1.318 2.217 0.052"], "saddle 1": ["B 1.603 -0.425 1.721", "Si 0.811 -1.771 0.429", "Si -0.571 -1.075 -1.346", "O -2.183 -1.391 -0.684", "F 1.299 -0.298 -2.160", "O 1.158 1.998 -1.296", "O -0.143 1.981 0.751", "O -2.561 0.929 0.685", "H 2.298 0.390 1.111", "H 2.287 -1.025 2.557", "H 0.691 0.158 2.331", "H -0.042 -2.810 1.122", "H 1.856 -2.625 -0.242", "H -0.577 -1.934 -2.564", "H -0.929 0.325 -1.667", "H -1.085 1.625 0.651", "H -2.262 -2.203 -0.161", "H 1.262 1.031 -1.673", "H 2.048 2.303 -1.057", "H 0.320 1.325 1.336", "H 0.460 1.987 -0.255", "H -2.522 0.054 0.212", "H -3.218 1.452 0.200"], "intermediate 1": ["B 1.503 -0.402 1.700", "Si 0.840 -1.752 0.337", "Si -0.491 -1.022 -1.471", "O -2.108 -1.341 -0.686", "F 1.132 -0.371 -2.311", "O 1.156 2.082 -1.413", "O -0.178 1.994 0.756", "O -2.487 0.966 0.554", "H 2.168 0.472 1.136", "H 2.189 -0.962 2.561", "H 0.529 0.112 2.275", "H 0.017 -2.850 0.972", "H 1.965 -2.531 -0.297", "H -0.667 -1.946 -2.632", "H -0.968 0.362 -1.735", "H -1.139 1.598 0.636", "H -2.137 -2.144 -0.145", "H 1.217 1.159 -1.791", "H 2.065 2.334 -1.189", "H 0.317 1.318 1.304", "H 0.330 2.044 -0.152", "H -2.843 0.834 1.446", "H -2.409 0.046 0.147"], "saddle 2": ["B 2.331 1.233 -1.083", "Si 1.188 -0.471 -1.257", "Si -0.940 -2.338 -0.476", "O -2.119 -1.175 -0.781", "F -2.069 -3.573 -0.270", "O -2.702 0.091 1.622", "O -0.099 0.324 1.467", "O 0.593 2.799 1.099", "H 3.223 1.283 -1.944", "H 1.603 2.232 -1.234", "H 2.848 1.269 0.043", "H 2.106 -1.685 -1.304", "H 0.605 -0.533 -2.663", "H -0.220 -2.927 -1.622", "H -0.371 -2.420 0.884", "H -1.760 -0.352 -1.146", "H 1.155 2.619 0.307", "H -2.778 -0.426 0.788", "H -3.011 -0.503 2.324", "H 0.163 -0.140 0.483", "H -1.103 0.264 1.599", "H 1.210 3.120 1.776", "H 0.146 1.309 1.389"], "the products' complex": ["B 2.138 -0.900 0.545", "Si 2.284 0.484 -0.908", "Si -1.116 -1.919 -1.407", "O -1.771 -0.855 -0.363", "F -2.248 -2.326 -2.511", "O -0.680 -0.317 2.180", "O -1.757 1.732 -0.806", "O -1.222 2.338 1.800", "H 3.202 -1.526 0.614", "H 1.937 -0.330 1.628", "H 1.211 -1.674 0.289", "H 2.596 -0.051 -2.279", "H 1.065 1.330 -1.156", "H -0.802 -3.163 -0.688", "H -0.012 -1.350 -2.198", "H -1.790 0.130 -0.583", "H -0.919 1.900 -1.269", "H 0.270 -0.424 1.962", "H -1.024 1.397 2.044", "H 3.360 1.518 -0.704", "H -1.129 -0.621 1.361", "H -1.593 2.047 0.121", "H -1.998 2.581 2.327"]}, "run_times": ["search by a learned potential (OrbMol-v2) plus a model of solvation, 3 runs (11 to 23 atoms): 80 to 1,228 s each on 16 vCPUs (AMD EPYC).", "convergence of saddles, with the descents to their ends, by B3LYP-D4 in C-PCM water, in PySCF, 2 runs (23 atoms): 293 to 475 s each on 8 vCPUs (AMD EPYC).", "relaxation of the lowest candidates by B3LYP-D4 in C-PCM water, in PySCF, 3 runs (23 atoms): 207 to 257 s each on 8 vCPUs (AMD EPYC).", "vibrations by B3LYP-D4 in C-PCM water, in PySCF, 5 runs (23 atoms): 327 to 478 s each on 16 vCPUs (AMD EPYC).", "relaxation of the lowest candidates by B3LYP-D4 in C-PCM water, in PySCF, 5 runs (2 to 12 atoms): 12 to 129 s each on 4 vCPUs (AMD EPYC, Intel Xeon).", "vibrations by B3LYP-D4 in C-PCM water, in PySCF, 5 runs (2 to 12 atoms): 7 to 172 s each on 4 vCPUs (AMD EPYC).", "search by a learned potential (OrbMol-v2) plus a model of solvation, 3 runs (2 to 8 atoms): 11 to 99 s each on 4 vCPUs (AMD EPYC, Intel Xeon).", "def2-TZVPD single points in PySCF, in four functionals in SMD water, and in ωB97M-V also in C-PCM and a vacuum, 10 runs (2 to 23 atoms): 11 to 698 s each on 4 vCPUs (AMD EPYC)."]}